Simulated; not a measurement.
{"material": "amorphous Sc₀.₉Al₀.₁O₁.₅ on monolayer WSe₂", "family": "amorphous insulators on monolayer channels", "design": {"channel": "WSe2", "host": "Sc", "guest": "Al", "share": 0.1, "nitrogen": 0}, "what": "one periodic stack of amorphous Sc₀.₉Al₀.₁O₁.₅ and monolayer WSe₂, with two interfaces", "formula": "Al5Sc45W12H8O79Se24", "method": "A stack is periodic, with one perfect trigonal prismatic sheet of 12 formula units between the two faces of a film of the insulator. The film was melted and quenched alone by the learned potential PET-MAD, with every mass set to 25 u, and four hydrogens on each face, which extra anions balance (two H₂O in an oxide). Restraints kept it within 21 Å, the anions apart, and each hydrogen on an anion near its face. That potential, with D3's dispersion, laid the sheet on the film and set the stack's height. Then r²SCAN+rVV10 relaxed its atoms for up to about eight steps at Γ, and r²SCAN at one other k-point lined up the sheet and the film's middle by the potentials at their atoms. The insulator's edges are medians over 6 cells of the glass alone, which PET-MAD quenched and r²SCAN relaxed. They are from PBE0 with 1/ε∞ of exact exchange, in one snapshot of PET-MAD's zero-point and 300 K vibrations. The sheet is cut from the 2H crystal, as r²SCAN+rVV10 relaxes that. Its edges are the free sheet's in HSE06, each moved as spin–orbit coupling moves r²SCAN's. The code is our DFT code, but for the crystal, the spin–orbit shifts and the glass's ε∞, which are VASP's.", "check_against_measurements": {"summary": "This method failed its check, against 20 barriers for holes by photoemission on MoS₂ and WS₂ of one or more layers. A change of insulator was 1.31 eV off (root mean square), where 0.5 was allowed and predicting no change gives 1.28. The values were 1.0 eV off, and the worst, one each of TiO₂ and ZnO, 2.5 eV. Three changes of channel on silica were 0.95 eV off, against 0.57. Six conduction edges by internal photoemission were from 0.4 eV too low to 1.4 eV too high. These figures are from before hydrogen was tethered to the anions in the melt. The channel's gap, which the barrier for electrons subtracts, is unchecked, as are the density, the permittivity and the bonds.", "properties": {}}, "caveats": ["The barriers rest on the dipoles of the film's faces, which the potential and the assumed amount of hydrogen set, and the standard errors leave that out. The potential feels no long-range field, and nothing keeps a film unpolarised. So a stack's barriers are for the film's middle, between faces whose own can differ by 2 eV. An insulator that is grown on a sheet may meet it quite differently, and its screening of the sheet's gap isn't included.", "A stack has a gap if r²SCAN gives it over 0.3 eV at its one k-point. The others are averaged in, and the mean is unsound if they are the majority.", "By our own rule, a cell is partly crystallised if its cations' strongest Bragg peak is over half a perfect crystal's. Glassy ones have 0.15 to 0.4 of it, and some lie between.", "The hybrid's gaps of these glasses can miss those of real films by about 2 eV either way. Silica's is 9.9 eV against a measured 8.9 (Afanas'ev and Stesmans, 2000).", "The quick quench leaves defects in some films, such as molecules of water, or silicon with under four anions."], "this_stack": {"electron_barrier_ev": 2.137, "hole_barrier_ev": 2.059, "r2scan_gap_at_one_k_point_ev": 2.245}, "mean_of_all_stacks": {"electron_barrier_ev": 2.127, "hole_barrier_ev": 2.07, "percent_with_a_gap": 100.0}, "partly_crystallised": false, "strongest_bragg_peak_of_the_cations": 0.296, "closest_pair_across_without_hydrogen": {"atoms": "Se–O", "angstrom": 2.93}, "hydrogens_on_no_anion": 0, "oxygens_with_two_or_more_hydrogens": 0, "quench_ps": 13.8, "structure_from_learned_potential": {"lattice_angstrom": [[11.424, 0.0, 0.0], [-5.712, 9.894, 0.0], [0.0, 0.0, 23.338]], "sites_fractional": [["W", 0.1836, 0.6752, 0.0735], ["Se", 0.8521, 0.3407, 0.0022], ["Se", 0.851, 0.3411, 0.1437], ["W", 0.351, 0.0071, 0.0733], ["Se", 0.0171, 0.6743, 0.0022], ["Se", 0.0168, 0.6735, 0.1451], ["W", 0.1859, 0.1724, 0.0749], ["Se", 0.8504, 0.8402, 0.0033], ["Se", 0.85, 0.8391, 0.1458], ["W", 0.3514, 0.5069, 0.0741], ["Se", 0.0198, 0.1736, 0.0055], ["Se", 0.0184, 0.1744, 0.1458], ["W", 0.517, 0.8403, 0.0739], ["Se", 0.1846, 0.5072, 0.0027], ["Se", 0.1837, 0.5093, 0.1446], ["W", 0.5194, 0.3396, 0.073], ["Se", 0.1833, 0.0061, 0.0028], ["Se", 0.1846, 0.0055, 0.1457], ["W", 0.6838, 0.6728, 0.0741], ["Se", 0.3509, 0.3396, 0.003], ["Se", 0.3541, 0.3392, 0.144], ["W", 0.8504, 0.0059, 0.075], ["Se", 0.517, 0.6727, 0.0028], ["Se", 0.5179, 0.6747, 0.1451], ["W", 0.6842, 0.1735, 0.0731], ["Se", 0.3511, 0.8402, 0.0022], ["Se", 0.3504, 0.8412, 0.1447], ["W", 0.8508, 0.5078, 0.0733], ["Se", 0.5182, 0.173, 0.0015], ["Se", 0.5184, 0.1731, 0.1445], ["W", 0.0169, 0.8399, 0.0742], ["Se", 0.6845, 0.5076, 0.002], ["Se", 0.6841, 0.5061, 0.1451], ["W", 0.0181, 0.3414, 0.0742], ["Se", 0.6851, 0.0063, 0.0028], ["Se", 0.6831, 0.0073, 0.1452], ["O", 0.7363, 0.0219, 0.6947], ["O", 0.2245, 0.5233, 0.716], ["Sc", 0.0982, 0.2243, 0.8228], ["O", 0.6712, 0.0365, 0.5639], ["O", 0.3913, 0.3842, 0.3757], ["O", 0.5387, 0.9984, 0.4544], ["O", 0.7507, 0.5211, 0.4769], ["Al", 0.9997, 0.6862, 0.7886], ["Sc", 0.4016, 0.508, 0.7581], ["O", 0.8388, 0.6687, 0.7963], ["Sc", 0.3009, 0.0877, 0.3226], ["O", 0.3232, 0.9634, 0.5202], ["O", 0.887, 0.783, 0.6469], ["O", 0.121, 0.6256, 0.3244], ["Sc", 0.3679, 0.9994, 0.4352], ["O", 0.9499, 0.3672, 0.69], ["Sc", 0.8787, 0.9466, 0.6927], ["Sc", 0.5951, 0.8726, 0.7554], ["O", 0.4629, 0.5308, 0.4768], ["O", 0.1105, 0.8161, 0.8324], ["O", 0.3234, 0.4593, 0.2458], ["Sc", 0.5543, 0.9839, 0.6339], ["O", 0.2754, 0.1104, 0.412], ["O", 0.6271, 0.8188, 0.4806], ["Sc", 0.3463, 0.8349, 0.325], ["O", 0.0024, 0.8794, 0.4174], ["O", 0.4491, 0.0396, 0.3479], ["O", 0.3133, 0.2707, 0.5478], ["Sc", 0.7413, 0.6121, 0.3298], ["Sc", 0.9628, 0.6307, 0.6452], ["Sc", 0.4656, 0.7098, 0.5331], ["Sc", 0.0352, 0.7583, 0.327], ["O", 0.763, 0.2898, 0.2731], ["Sc", 0.6734, 0.3751, 0.6103], ["Sc", 0.2246, 0.7611, 0.5492], ["Sc", 0.6129, 0.2281, 0.3323], ["O", 0.7587, 0.9116, 0.8155], ["O", 0.1685, 0.1189, 0.8707], ["O", 0.7083, 0.6992, 0.4037], ["Sc", 0.1073, 0.4238, 0.6384], ["Sc", 0.398, 0.4098, 0.6112], ["Sc", 0.3542, 0.6673, 0.6563], ["Sc", 0.8846, 0.1907, 0.4261], ["O", 0.9518, 0.6046, 0.3942], ["O", 0.8857, 0.5924, 0.2838], ["O", 0.9267, 0.2195, 0.7829], ["Sc", 0.2258, 0.5515, 0.2857], ["Sc", 0.6757, 0.6533, 0.6496], ["O", 0.4986, 0.6911, 0.7946], ["Sc", 0.0806, 0.1721, 0.5677], ["O", 0.1525, 0.0295, 0.6425], ["O", 0.0615, 0.3511, 0.5562], ["Sc", 0.4809, 0.1699, 0.7075], ["O", 0.2176, 0.2182, 0.301], ["O", 0.8646, 0.7845, 0.5279], ["O", 0.483, 0.783, 0.3738], ["Sc", 0.0925, 0.067, 0.4511], ["Sc", 0.3206, 0.0983, 0.5749], ["O", 0.1718, 0.284, 0.6434], ["O", 0.6499, 0.0617, 0.8058], ["O", 0.4106, 0.8067, 0.5879], ["O", 0.0965, 0.8032, 0.5983], ["O", 0.5407, 0.2439, 0.4458], ["O", 0.922, 0.1423, 0.884], ["Sc", 0.1765, 0.3193, 0.3723], ["Sc", 0.1514, 0.6157, 0.4165], ["O", 0.7069, 0.7818, 0.7186], ["Al", 0.5964, 0.9012, 0.4218], ["O", 0.8677, 0.47, 0.5896], ["O", 0.9294, 0.0933, 0.4962], ["O", 0.7898, 0.2885, 0.3844], ["O", 0.0679, 0.7313, 0.718], ["Sc", 0.8544, 0.8992, 0.3768], ["O", 0.7502, 0.5144, 0.6808], ["Al", 0.7171, 0.3736, 0.4336], ["O", 0.753, 0.0068, 0.3914], ["Sc", 0.4302, 0.3892, 0.2919], ["Sc", 0.2143, 0.1816, 0.7026], ["O", 0.4674, 0.5643, 0.6765], ["Sc", 0.6676, 0.6306, 0.5074], ["O", 0.0408, 0.0438, 0.7548], ["Sc", 0.231, 0.4493, 0.5001], ["O", 0.253, 0.307, 0.7704], ["O", 0.3879, 0.0146, 0.6439], ["Sc", 0.6063, 0.1402, 0.5139], ["O", 0.1541, 0.6176, 0.621], ["O", 0.9402, 0.5106, 0.7913], ["Sc", 0.9562, 0.4384, 0.5214], ["Sc", 0.6907, 0.7092, 0.8006], ["O", 0.0387, 0.3571, 0.3105], ["Sc", 0.726, 0.4701, 0.7649], ["O", 0.2724, 0.5283, 0.3691], ["Sc", 0.7718, 0.9407, 0.5423], ["O", 0.288, 0.6497, 0.4885], ["O", 0.2915, 0.0511, 0.7448], ["O", 0.2083, 0.9045, 0.2932], ["O", 0.1124, 0.0215, 0.5348], ["Al", 0.808, 0.0792, 0.8265], ["Sc", 0.402, 0.3137, 0.4545], ["Sc", 0.2048, 0.9031, 0.6776], ["O", 0.0559, 0.4097, 0.4454], ["O", 0.0092, 0.1293, 0.3854], ["O", 0.245, 0.8177, 0.403], ["Sc", 0.7787, 0.2102, 0.7183], ["O", 0.9208, 0.0066, 0.6068], ["O", 0.155, 0.4237, 0.8401], ["O", 0.8867, 0.8129, 0.313], ["O", 0.563, 0.5811, 0.3062], ["Sc", 0.9342, 0.7014, 0.4627], ["O", 0.6004, 0.5012, 0.585], ["O", 0.7849, 0.2945, 0.4893], ["O", 0.4542, 0.8425, 0.6993], ["O", 0.6839, 0.4234, 0.3617], ["O", 0.4151, 0.2786, 0.6696], ["Sc", 0.9068, 0.4565, 0.3276], ["O", 0.6355, 0.7485, 0.5832], ["Sc", 0.0531, 0.4379, 0.766], ["Al", 0.9941, 0.8871, 0.5857], ["O", 0.5273, 0.2207, 0.5644], ["O", 0.3291, 0.5327, 0.5814], ["O", 0.4683, 0.2394, 0.2842], ["O", 0.356, 0.7291, 0.2625], ["Sc", 0.1542, 0.9885, 0.8078], ["O", 0.0572, 0.6413, 0.4981], ["O", 0.6441, 0.1946, 0.6587], ["O", 0.5736, 0.5029, 0.7816], ["O", 0.6443, 0.2646, 0.7636], ["Sc", 0.4888, 0.6094, 0.3847], ["O", 0.2053, 0.2848, 0.4562], ["H", 0.7478, 0.3129, 0.2352], ["H", 0.9765, 0.2783, 0.2889], ["H", 0.3942, 0.5432, 0.2293], ["H", 0.1542, 0.1926, 0.2698], ["H", 0.1387, 0.4532, 0.8764], ["H", 0.6323, 0.1386, 0.8023], ["H", 0.1654, 0.0984, 0.9111], ["H", 0.9122, 0.0853, 0.9161]]}, "structure_after_r2scan": {"lattice_angstrom": [[11.424, 0.0, 0.0], [-5.712, 9.894, 0.0], [0.0, 0.0, 23.338]], "sites_fractional": [["W", 0.2456, 0.7242, 0.0716], ["Se", 0.9128, 0.389, 0.9998], ["Se", 0.9136, 0.3901, 0.1431], ["W", 0.4137, 0.0553, 0.0718], ["Se", 0.0793, 0.7233, 0.9998], ["Se", 0.0789, 0.7221, 0.1441], ["W", 0.2472, 0.2225, 0.0724], ["Se", 0.9123, 0.8889, 0.0006], ["Se", 0.9121, 0.8883, 0.144], ["W", 0.4127, 0.5552, 0.072], ["Se", 0.0809, 0.2227, 0.0012], ["Se", 0.0801, 0.223, 0.1439], ["W", 0.5778, 0.8879, 0.0728], ["Se", 0.2462, 0.5565, 0.0003], ["Se", 0.2441, 0.557, 0.1421], ["W", 0.5811, 0.389, 0.0706], ["Se", 0.246, 0.0549, 0.0013], ["Se", 0.2465, 0.0549, 0.1438], ["W", 0.7454, 0.7221, 0.0721], ["Se", 0.4126, 0.3888, 0.9999], ["Se", 0.4167, 0.3885, 0.1424], ["W", 0.9128, 0.0555, 0.0724], ["Se", 0.5787, 0.7222, 0.0007], ["Se", 0.5786, 0.7213, 0.1443], ["W", 0.7464, 0.2225, 0.0717], ["Se", 0.4133, 0.8891, 0.0001], ["Se", 0.4117, 0.8891, 0.1443], ["W", 0.9136, 0.5567, 0.0715], ["Se", 0.58, 0.2214, 0.9996], ["Se", 0.5797, 0.2227, 0.1429], ["W", 0.0785, 0.888, 0.0723], ["Se", 0.7473, 0.5572, 0.9996], ["Se", 0.7463, 0.5551, 0.1432], ["W", 0.0791, 0.3888, 0.0715], ["Se", 0.7441, 0.0539, 0.0015], ["Se", 0.7458, 0.0559, 0.144], ["O", 0.7222, 0.0095, 0.6978], ["O", 0.2076, 0.5103, 0.716], ["Sc", 0.0867, 0.2157, 0.8248], ["O", 0.6532, 0.0211, 0.5648], ["O", 0.3757, 0.3745, 0.3768], ["O", 0.5189, 0.9839, 0.455], ["O", 0.7352, 0.5055, 0.4772], ["Al", 0.9808, 0.6706, 0.7894], ["Sc", 0.3839, 0.4951, 0.7585], ["O", 0.8208, 0.6547, 0.7968], ["Sc", 0.2852, 0.0766, 0.3224], ["O", 0.3037, 0.9501, 0.5208], ["O", 0.8685, 0.7688, 0.6475], ["O", 0.1049, 0.6125, 0.3247], ["Sc", 0.3498, 0.9884, 0.4358], ["O", 0.9328, 0.3514, 0.6919], ["Sc", 0.8595, 0.9321, 0.6937], ["Sc", 0.5784, 0.859, 0.7576], ["O", 0.448, 0.5189, 0.4782], ["O", 0.0922, 0.7997, 0.8332], ["O", 0.3124, 0.4503, 0.2459], ["Sc", 0.5366, 0.9709, 0.6349], ["O", 0.2584, 0.1001, 0.4117], ["O", 0.6099, 0.8068, 0.4806], ["Sc", 0.3328, 0.826, 0.3253], ["O", 0.9833, 0.8695, 0.419], ["O", 0.4342, 0.0303, 0.3483], ["O", 0.2981, 0.2579, 0.5477], ["Sc", 0.7266, 0.599, 0.3312], ["Sc", 0.943, 0.6174, 0.6457], ["Sc", 0.4492, 0.697, 0.5331], ["Sc", 0.0184, 0.7444, 0.3243], ["O", 0.7516, 0.2816, 0.2709], ["Sc", 0.6568, 0.3591, 0.6124], ["Sc", 0.2065, 0.7472, 0.5497], ["Sc", 0.5983, 0.2164, 0.3296], ["O", 0.7422, 0.8961, 0.8171], ["O", 0.1621, 0.1098, 0.8687], ["O", 0.6944, 0.6879, 0.4041], ["Sc", 0.0887, 0.4112, 0.6388], ["Sc", 0.3796, 0.3953, 0.6118], ["Sc", 0.3372, 0.6536, 0.6564], ["Sc", 0.8673, 0.1792, 0.4267], ["O", 0.9313, 0.5953, 0.392], ["O", 0.8686, 0.5768, 0.2823], ["O", 0.9125, 0.2088, 0.7867], ["Sc", 0.212, 0.5413, 0.2856], ["Sc", 0.6573, 0.6384, 0.6514], ["O", 0.4812, 0.6774, 0.796], ["Sc", 0.0598, 0.1581, 0.5683], ["O", 0.1345, 0.0147, 0.6428], ["O", 0.0433, 0.3399, 0.5563], ["Sc", 0.4614, 0.1545, 0.7093], ["O", 0.2039, 0.2087, 0.3012], ["O", 0.8466, 0.77, 0.5288], ["O", 0.4672, 0.7716, 0.3741], ["Sc", 0.0755, 0.0566, 0.4515], ["Sc", 0.3033, 0.0849, 0.5762], ["O", 0.1547, 0.2711, 0.6431], ["O", 0.6381, 0.0493, 0.8092], ["O", 0.3935, 0.7936, 0.5881], ["O", 0.0773, 0.789, 0.5985], ["O", 0.5216, 0.2291, 0.4481], ["O", 0.9139, 0.1182, 0.8856], ["Sc", 0.1612, 0.3092, 0.3725], ["Sc", 0.1366, 0.6048, 0.4167], ["O", 0.6883, 0.7671, 0.7202], ["Al", 0.5789, 0.8895, 0.4223], ["O", 0.8514, 0.4551, 0.5907], ["O", 0.9122, 0.082, 0.4969], ["O", 0.7739, 0.2792, 0.3833], ["O", 0.0485, 0.7162, 0.7188], ["Sc", 0.837, 0.8868, 0.3769], ["O", 0.7329, 0.4999, 0.6819], ["Al", 0.6965, 0.3579, 0.433], ["O", 0.736, 0.9952, 0.3927], ["Sc", 0.4171, 0.3781, 0.2933], ["Sc", 0.1953, 0.1672, 0.7025], ["O", 0.4495, 0.5503, 0.677], ["Sc", 0.6505, 0.6124, 0.5108], ["O", 0.0224, 0.0293, 0.755], ["Sc", 0.2123, 0.4366, 0.5011], ["O", 0.2341, 0.2949, 0.7694], ["O", 0.3696, 0.9999, 0.6451], ["Sc", 0.5884, 0.1257, 0.5146], ["O", 0.1376, 0.6063, 0.6218], ["O", 0.9212, 0.4953, 0.7917], ["Sc", 0.9361, 0.4255, 0.5204], ["Sc", 0.6717, 0.6938, 0.8025], ["O", 0.0264, 0.3468, 0.309], ["Sc", 0.7081, 0.4558, 0.7664], ["O", 0.2571, 0.5186, 0.3693], ["Sc", 0.7542, 0.9259, 0.5424], ["O", 0.2708, 0.6364, 0.4888], ["O", 0.2712, 0.0355, 0.7449], ["O", 0.1939, 0.8936, 0.2934], ["O", 0.0935, 0.0093, 0.5355], ["Al", 0.7966, 0.0645, 0.8286], ["Sc", 0.3846, 0.3014, 0.4554], ["Sc", 0.1863, 0.8881, 0.6781], ["O", 0.0382, 0.3978, 0.4449], ["O", 0.9932, 0.1199, 0.3859], ["O", 0.2292, 0.8063, 0.4028], ["Sc", 0.7608, 0.1968, 0.7212], ["O", 0.9022, 0.9922, 0.6075], ["O", 0.1439, 0.4152, 0.8409], ["O", 0.8719, 0.8, 0.3134], ["O", 0.5485, 0.5706, 0.3071], ["Sc", 0.9157, 0.6896, 0.4618], ["O", 0.5837, 0.4856, 0.5864], ["O", 0.7671, 0.2772, 0.4883], ["O", 0.4407, 0.8291, 0.6996], ["O", 0.6586, 0.4065, 0.3618], ["O", 0.3963, 0.2631, 0.6701], ["Sc", 0.8944, 0.4444, 0.3266], ["O", 0.6173, 0.7321, 0.5837], ["Sc", 0.0378, 0.4255, 0.7669], ["Al", 0.9763, 0.8737, 0.5863], ["O", 0.511, 0.2048, 0.5667], ["O", 0.3111, 0.5192, 0.5819], ["O", 0.4528, 0.2271, 0.2828], ["O", 0.3395, 0.7195, 0.2618], ["Sc", 0.1334, 0.9713, 0.8077], ["O", 0.0399, 0.6287, 0.4967], ["O", 0.6263, 0.1792, 0.6609], ["O", 0.5554, 0.4891, 0.7819], ["O", 0.6256, 0.2505, 0.765], ["Sc", 0.4742, 0.5981, 0.3859], ["O", 0.1896, 0.2748, 0.4565], ["H", 0.736, 0.3098, 0.2342], ["H", 0.9647, 0.2665, 0.288], ["H", 0.3876, 0.5384, 0.2352], ["H", 0.1452, 0.189, 0.2686], ["H", 0.1325, 0.4508, 0.8765], ["H", 0.6171, 0.1233, 0.8071], ["H", 0.1755, 0.1023, 0.909], ["H", 0.9072, 0.0508, 0.9123]]}, "definitions": "The barrier for holes is the channel's valence edge less the insulator's, and that for electrons is the insulator's conduction edge less the channel's. By our own rule, the glass's valence edge passes over one filled level for every 20 anions, which in oxides usually puts it 0.2 to 0.7 eV under the highest, and with nitrogen can put it further. Its conduction edge passes over up to as many empty levels that are spread over fewer than ten atoms.", "run_times": ["r²SCAN and HSE06 on the channel in our DFT code, 2 runs (3 to 12 atoms): 24 to 45 s each on 16 vCPUs (AMD EPYC, Intel Xeon).", "melt, quench and vibrations of the glass with PET-MAD, 6 runs (105 atoms): 1,690 to 1,758 s each on 4 vCPUs (AMD EPYC).", "r²SCAN relaxation of the glass in our DFT code, 6 runs (105 atoms): 90 to 302 s each on 16 vCPUs (AMD EPYC, Intel Xeon).", "levels of the glass in our DFT code, once with HSE06 and twice with dielectric-dependent PBE0, 6 runs (105 atoms): 228 to 776 s each on 16 vCPUs (AMD EPYC, Intel Xeon).", "melt and quench of the film with PET-MAD, 16 runs (137 atoms): 1,445 to 3,512 s each on 4 vCPUs (AMD EPYC).", "relaxation of the sheet on the film with PET-MAD and D3, 16 runs (173 atoms): 386 to 1,202 s each on 4 vCPUs (AMD EPYC).", "r²SCAN+rVV10 relaxation of the stack in our DFT code, 16 runs (173 atoms): 85 to 208 s each on 16 vCPUs (AMD EPYC, Intel Xeon)."]}